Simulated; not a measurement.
{"formula": "C10H21NO7", "space_group": "P2_1", "property": "band gap", "method": {"name": "HSE06, without phonons or spin–orbit coupling, but for the values that name the coupling", "program": "dft", "known_error": "In our tests on crystals of molecules or rare-gas atoms, HSE06's gap was 2 to 4.6 eV narrower than our G₀W₀'s and 3.8 narrower than one measured band gap, though 0.3 above one edge of absorption."}, "notes": ["HSE06's band edges were sought on its k-mesh, at points where the ground state's bands lie at or near their edges, and where its own levels pointed to a narrower gap. So a place that symmetry doesn't fix is usually taken from those bands, and is only rough.", "Coordinates of k are in the reciprocal axes of the conventional cell."], "values": {"band_gap_eV": 6.51, "gap_type": "indirect", "valence_top_at": "zone-boundary point k = (0, 0, 0.5)", "conduction_bottom_at": "near k = (0.14, 0, 0.01)", "least_direct_gap_eV": 6.66, "least_direct_gap_at": "zone-boundary point k = (0.5, 0, 0)", "band_gap_with_spin_orbit_eV": 6.51}, "structure": {"cell": {"a": 4.666, "b": 21.974, "c": 5.985, "beta": 89.92}, "sites": [["C", "2a", -0.0184, 0, 0.3198], ["C", "2a", 0.0997, 0.0541, 0.1902], ["C", "2a", 0.2013, 0.2672, 0.6008], ["C", "2a", 0.1974, 0.361, 0.3616], ["C", "2a", 0.2532, 0.0341, -0.0225], ["C", "2a", 0.3165, 0.148, 0.3409], ["C", "2a", 0.3562, 0.211, 0.6892], ["C", "2a", 0.3867, 0.3136, 0.4779], ["C", "2a", 0.3688, 0.4088, 0.2361], ["C", "2a", 0.5225, 0.1737, 0.5131], ["H", "2a", 0.0364, 0.252, 0.4847], ["H", "2a", 0.074, 0.5855, 0.8514], ["H", "2a", 0.1003, 0.3157, 0.0836], ["H", "2a", 0.0673, 0.3839, 0.4887], ["H", "2a", 0.1251, 0.515, 0.5272], ["H", "2a", 0.1142, 0.8128, 0.2639], ["H", "2a", 0.0998, 0.014, 0.8609], ["H", "2a", 0.1708, 0.4744, 0.7819], ["H", "2a", 0.147, 0.177, 0.9507], ["H", "2a", 0.1556, 0.9687, 0.3635], ["H", "2a", 0.1466, 0.6423, 0.3235], ["H", "2a", 0.2194, 0.442, 0.1662], ["H", "2a", 0.3563, 0.0724, 0.8945], ["H", "2a", 0.2963, 0.866, 0.8859], ["H", "2a", 0.4212, 0.0652, 0.4449], ["H", "2a", 0.3312, 0.7036, 0.5795], ["H", "2a", 0.4125, -0.0006, 0.0171], ["H", "2a", 0.5123, 0.2249, 0.8168], ["H", "2a", 0.519, 0.2912, 0.3514], ["H", "2a", 0.4746, 0.3553, 0.7636], ["H", "2a", 0.4875, 0.9326, 0.6485], ["O", "2a", -0.0007, 0.8316, 0.7845], ["O", "2a", 0.0706, 0.2966, 0.7879], ["O", "2a", 0.1511, 0.1714, 0.7868], ["O", "2a", 0.179, 0.1834, 0.2192], ["O", "2a", 0.3262, 0.6257, 0.3853], ["O", "2a", 0.4218, 0.8435, 0.3722], ["O", "2a", 0.4758, 0.8833, 0.9451], ["N", "2a", 0.2942, 0.0878, 0.3357]], "relaxed_in": "r²SCAN+rVV10", "starting_structure": "a measured one from the Crystallography Open Database"}, "ground_state": {"method": "r²SCAN+rVV10", "program": "dft", "energy_above_hull_meV_per_atom": 155, "band_gap_eV": 5.22, "magnetic_order": "none"}, "notes_on_the_results": {"notes": ["Spin–orbit coupling doesn't change the gap in r²SCAN on this structure, and so is taken not to change HSE06's.", "The remaining notes are on the crystal's structure and ground state.", "Its volume ends 7% smaller than in the measured structure from which it began. The calculation leaves out thermal and zero-point expansion."]}, "run_times": {"this_property": ["HSE06 single point with band energies (78 atoms, 12 k-points, bands at 8 k-points): 39 s on 32 vCPUs (Intel Xeon).", "r²SCAN single point, 2 runs (78 atoms): 12 s (16 k-points) and 23 s (60 k-points) on 16 vCPUs.", "r²SCAN single point with band energies, 2 runs (78 atoms, 16 k-points): 44 s (bands at 31 k-points) and 70 s (bands at 57 k-points) on 16 vCPUs (Intel Xeon).", "r²SCAN+SOC single point with band energies (78 atoms, 16 k-points, with a search for the band edges over many further k-points): 2.0 min on 16 vCPUs (AMD EPYC).", "Together these used 92 vCPU-minutes.", "Of these, the runs added for a study of the band edges with spin–orbit coupling (methods run: r²SCAN, r²SCAN+SOC) used 71 vCPU-minutes.", "A calculation may also rest on runs that weren't added for it."]}}